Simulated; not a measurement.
{"material": "amorphous SiO₂/largely crystalline HfO₂ with an oxide layer of 75% Sn and 25% Na", "family": "dipole layers between amorphous silica and largely crystalline hafnia", "design": {"dopant": "Na", "codopant": "Sn", "share": 75}, "added_cations_1e14_per_cm2": {"Na": 1.81, "Sn": 5.44}, "method": "Learned potentials made this structure. NEP89 quenched the two films, and PET-MAD relaxed them, and then, with every mass set to 25 u, melted the middle of the stack at 5000 K, held it at 3200 K for 4.5 ps, cooled it to 1400 K in 9 ps and then to 100 K, and relaxed it. r²SCAN at 500 eV (PAW, Γ point, dipole correction) then relaxed it for up to 12 steps, towards 0.12 eV/Å. Atoms tagged 0 stayed where the potentials put them, and those tagged 2 moved as one body. The undoped stacks' and crystalline oxides' values were calculated beforehand in the DFT code, with the same PAW files. A threshold shift is the vacuum step of a blank, which is the same stack with a layer of HfO₂, less this stack's.", "check_against_measurements": "This method missed its check: for six elements, differences between mean shifts were 0.32 V off, where 0.25 was allowed and predicting no change gives 0.44. That supports a large change's direction, and not its size. The other quantities are unchecked. No measured shift was compared for Na. No measured shift was compared for Sn.", "limits": "There is no silicon channel, gate metal or fixed charge, and the layer was put at the interface by hand. The potentials have no explicit long-range electrostatics. PET-MAD's energies favour large dipoles more than r²SCAN's do, so it probably exaggerates differences between layers. The slab's free faces can set its gap. The melt's height is fixed by an assumed volume for each oxide, which the added thickness mostly repeats.", "note": "This is one small glass. Its step scatters from glass to glass by 0.6 to 1.2 V, depending on the layer, so only the mean of many is a prediction. A state's shares are as the DFT code divides it among the atoms, and another division would give other shares.", "zero_of_the_shifts": "The blank only adds HfO₂ to HfO₂, which should shift nothing, yet its vacuum step lies 0.26 ± 0.05 V from that of the stack with no layer, for an unknown cause. So the zero of these shifts is unsure by about that much, and those from the blank were mostly more negative than the measured ones.", "threshold_shift_of_all_cells_V": {"mean": -0.454, "standard_error": 0.077, "cells": 123, "mean_from_the_stack_with_no_layer": -0.196}, "r2SCAN": {"vacuum_step_hafnia_less_silica_eV": -2.366, "slab_gap_eV": 3.034, "highest_filled_state_shares": {"Si": 0.02, "O": 0.96, "Hf": 0.0, "Na": 0.0, "Sn": 0.02}, "lowest_empty_state_shares": {"Si": 0.03, "O": 0.59, "Hf": 0.06, "Na": 0.02, "Sn": 0.3}, "threshold_shift_V": 1.126, "largest_force_left_eV_per_angstrom": 0.11, "dopants": {"Na": {"effective_coordination_number": 4.18, "oxygen_bond_angstrom": 2.538, "share_of_its_oxygens_on_Si": 0.67, "share_of_its_oxygens_on_Hf": 0.44}, "Sn": {"effective_coordination_number": 4.84, "oxygen_bond_angstrom": 2.017, "share_of_its_oxygens_on_Si": 0.45, "share_of_its_oxygens_on_Hf": 0.36}}, "Si_O_Si_bridges": 42, "oxygens_on_one_Si": 13, "O_O_bonds": 0}, "structure_from_the_learned_potentials": {"cell_angstrom": [10.5, 10.5, 29.0], "elements": "Si Si O O O O Si Si O Si Si Si O O Si O O O O O Si Si Si O Si Si O O Si Si O Si O O O O O Si Si O O O O O O O O O O O Si O Si O O O Si O O O Si O O O O O O O O Si Si O O O O O Hf Hf Hf O O O Hf O O O O O Hf O Hf O Hf O O O O Hf O O Hf O Hf Hf Hf O O Hf Hf O Hf O O O O O Hf O O O O O Hf Hf Hf O Hf O Hf O O O O O O Hf O O O O O Hf O Hf O O Na O Sn Sn O O Sn Sn Sn Sn O O O O O O O O Na", "tags": "111011101000100000101010100111110001000011100110010010100101111001100101112111111212122221212121122212221112112222121112212121122211112222221121111111111111111111111", "positions_angstrom": [[1.407, 10.474, 12.331], [8.071, 1.106, 9.224], [2.025, 5.757, 9.612], [2.651, 1.291, 7.228], [4.721, 9.486, 12.811], [2.073, 8.966, 12.813], [3.576, 8.478, 12.346], [8.625, 1.405, 6.118], [8.246, 7.348, 12.555], [2.862, 2.906, 7.158], [1.826, 6.92, 8.511], [10.411, 3.842, 6.068], [3.573, 6.941, 12.889], [6.499, 3.457, 7.391], [7.624, 4.631, 7.436], [4.256, 3.054, 6.237], [7.015, 5.874, 6.612], [8.949, 10.359, 5.696], [5.226, 0.693, 14.925], [7.37, 8.236, 5.57], [9.164, 0.904, 11.977], [3.783, 0.12, 7.265], [2.836, 4.405, 10.016], [3.461, 9.398, 6.234], [7.432, 6.668, 11.334], [7.291, 8.768, 8.776], [8.755, 1.414, 7.761], [6.371, 7.949, 14.552], [0.418, 3.188, 11.359], [8.275, 3.916, 10.187], [0.105, 10.375, 15.471], [10.034, 4.13, 16.741], [2.096, 7.242, 5.365], [6.136, 8.044, 7.886], [7.091, 1.838, 5.632], [2.024, 1.864, 15.972], [9.135, 4.276, 6.981], [0.604, 6.722, 5.852], [6.324, 7.329, 6.422], [3.176, 3.6, 8.616], [1.966, 0.748, 13.703], [0.329, 1.595, 11.84], [7.469, 2.526, 9.761], [7.843, 4.937, 8.999], [9.776, 2.42, 5.486], [7.48, 7.767, 10.088], [1.574, 8.398, 9.176], [1.421, 3.504, 6.651], [3.222, 7.095, 7.688], [8.008, 5.089, 11.313], [3.409, 7.758, 6.21], [8.639, 8.682, 7.817], [4.576, 5.723, 12.403], [4.869, 7.239, 5.701], [3.649, 8.385, 10.733], [10.0, 7.893, 5.587], [8.78, 8.806, 6.168], [2.062, 10.496, 10.81], [7.026, 10.352, 9.024], [4.693, 4.898, 13.81], [1.671, 0.427, 15.307], [3.97, 4.826, 11.138], [9.878, 3.555, 10.16], [5.224, 0.85, 7.041], [3.758, 9.966, 8.726], [0.189, 4.117, 12.655], [1.928, 3.356, 10.84], [0.204, 5.249, 5.232], [0.657, 6.54, 7.469], [2.734, 9.356, 9.828], [5.748, 2.313, 6.519], [9.024, 0.511, 10.394], [2.454, 9.756, 16.168], [5.85, 4.716, 17.961], [7.91, 2.482, 23.763], [1.046, 0.656, 18.263], [7.455, 6.058, 18.284], [4.88, 4.348, 19.615], [5.004, 7.766, 19.698], [6.228, 7.78, 18.16], [3.703, 1.39, 18.182], [2.66, 5.987, 23.757], [10.151, 7.657, 19.619], [10.351, 2.485, 23.706], [8.91, 2.485, 19.897], [7.912, 5.981, 23.758], [2.653, 9.486, 23.76], [10.305, 7.738, 21.749], [9.056, 7.734, 23.336], [8.948, 4.672, 17.82], [6.469, 9.482, 22.236], [10.18, 2.548, 17.102], [9.057, 0.731, 23.338], [0.945, 5.904, 19.999], [7.582, 4.229, 21.946], [8.781, 7.72, 18.046], [8.932, 9.452, 19.967], [3.803, 0.733, 23.336], [5.055, 0.732, 21.751], [7.585, 0.73, 21.95], [1.93, 2.471, 17.904], [5.056, 7.731, 21.749], [3.803, 7.735, 23.333], [3.806, 4.234, 23.338], [9.994, 0.807, 19.642], [3.765, 9.342, 19.266], [6.948, 5.999, 16.19], [1.22, 5.987, 22.23], [7.611, 9.377, 18.445], [6.225, 5.994, 20.113], [6.47, 5.981, 22.235], [7.584, 7.734, 21.948], [5.055, 4.233, 21.753], [10.307, 0.733, 21.75], [0.986, 9.369, 20.05], [10.352, 5.986, 23.703], [2.319, 5.88, 18.219], [6.243, 9.5, 20.137], [5.701, 2.506, 20.014], [2.333, 7.738, 21.942], [2.335, 0.737, 21.944], [3.71, 6.269, 19.593], [6.469, 2.479, 22.236], [5.433, 1.718, 16.528], [1.217, 9.487, 22.231], [9.606, 7.57, 14.878], [4.981, 0.661, 19.565], [10.348, 9.487, 23.705], [1.22, 2.486, 22.233], [2.658, 2.486, 23.762], [9.889, 4.654, 15.275], [3.136, 3.969, 18.714], [8.869, 5.966, 19.92], [9.457, 1.875, 14.418], [5.094, 9.482, 23.703], [9.057, 4.231, 23.333], [5.1, 2.482, 23.71], [5.102, 5.986, 23.709], [7.905, 9.483, 23.768], [2.334, 4.236, 21.946], [7.483, 4.768, 13.927], [9.915, 4.17, 19.717], [10.306, 4.232, 21.748], [2.096, 9.491, 18.175], [7.986, 10.367, 12.916], [8.894, 0.351, 17.942], [1.901, 7.378, 14.732], [1.234, 7.665, 18.058], [9.336, 9.374, 14.198], [8.867, 1.26, 16.172], [0.96, 4.489, 17.534], [0.971, 2.609, 19.907], [9.029, 3.632, 13.644], [7.867, 6.628, 14.442], [6.261, 9.812, 14.008], [5.12, 5.169, 15.866], [5.875, 6.452, 11.785], [7.886, 10.032, 15.522], [6.127, 0.329, 17.98], [10.289, 10.024, 12.518], [8.428, 2.387, 12.133], [3.491, 6.145, 16.606], [7.232, 2.377, 16.352], [4.428, 3.341, 16.026], [3.178, 2.898, 14.076]]}, "structure_after_r2SCAN": {"cell_angstrom": [10.5, 10.5, 29.0], "elements": "Si Si O O O O Si Si O Si Si Si O O Si O O O O O Si Si Si O Si Si O O Si Si O Si O O O O O Si Si O O O O O O O O O O O Si O Si O O O Si O O O Si O O O O O O O O Si Si O O O O O Hf Hf Hf O O O Hf O O O O O Hf O Hf O Hf O O O O Hf O O Hf O Hf Hf Hf O O Hf Hf O Hf O O O O O Hf O O O O O Hf Hf Hf O Hf O Hf O O O O O O Hf O O O O O Hf O Hf O O Na O Sn Sn O O Sn Sn Sn Sn O O O O O O O O Na", "tags": "111011101000100000101010100111110001000011100110010010100101111001100101112111111212122221212121122212221112112222121112212121122211112222221121111111111111111111111", "positions_angstrom": [[1.445, 10.486, 12.285], [8.081, 1.094, 9.216], [2.019, 5.76, 9.618], [2.651, 1.291, 7.228], [4.781, 9.5, 12.732], [2.119, 8.98, 12.79], [3.617, 8.492, 12.308], [8.625, 1.405, 6.118], [8.342, 7.32, 12.5], [2.862, 2.906, 7.158], [1.826, 6.92, 8.511], [10.411, 3.842, 6.068], [3.641, 6.959, 12.859], [6.499, 3.457, 7.391], [7.624, 4.631, 7.436], [4.256, 3.054, 6.237], [7.015, 5.874, 6.612], [8.949, 10.359, 5.696], [5.321, 0.741, 14.817], [7.37, 8.236, 5.57], [9.207, 0.894, 11.944], [3.783, 0.12, 7.265], [2.854, 4.419, 10.0], [3.461, 9.398, 6.234], [7.498, 6.648, 11.29], [7.291, 8.768, 8.776], [8.755, 1.414, 7.761], [6.466, 7.968, 14.459], [0.453, 3.18, 11.304], [8.311, 3.9, 10.154], [0.192, 10.382, 15.4], [10.108, 4.161, 16.651], [2.096, 7.242, 5.365], [6.136, 8.044, 7.886], [7.091, 1.838, 5.632], [2.098, 1.899, 15.877], [9.135, 4.276, 6.981], [0.604, 6.722, 5.852], [6.324, 7.329, 6.422], [3.176, 3.6, 8.616], [2.036, 0.779, 13.625], [0.359, 1.593, 11.788], [7.486, 2.516, 9.762], [7.843, 4.937, 8.999], [9.776, 2.42, 5.486], [7.519, 7.762, 10.07], [1.563, 8.397, 9.168], [1.421, 3.504, 6.651], [3.222, 7.095, 7.688], [8.073, 5.063, 11.297], [3.409, 7.758, 6.21], [8.639, 8.682, 7.817], [4.629, 5.74, 12.35], [4.869, 7.239, 5.701], [3.651, 8.369, 10.7], [10.0, 7.893, 5.587], [8.78, 8.806, 6.168], [2.084, 10.497, 10.773], [7.026, 10.352, 9.024], [4.757, 4.905, 13.747], [1.744, 0.456, 15.223], [4.002, 4.851, 11.101], [9.909, 3.522, 10.1], [5.224, 0.85, 7.041], [3.758, 9.966, 8.726], [0.2, 4.132, 12.576], [1.972, 3.36, 10.837], [0.204, 5.249, 5.232], [0.657, 6.54, 7.469], [2.734, 9.344, 9.802], [5.748, 2.313, 6.519], [9.047, 0.49, 10.368], [2.557, 9.809, 16.083], [5.932, 4.733, 17.848], [8.001, 2.522, 23.648], [1.157, 0.697, 18.175], [7.538, 6.097, 18.179], [4.968, 4.387, 19.503], [5.1, 7.816, 19.586], [6.319, 7.825, 18.05], [3.803, 1.444, 18.093], [2.751, 6.026, 23.641], [10.245, 7.697, 19.502], [10.442, 2.524, 23.59], [9.012, 2.536, 19.802], [8.002, 6.02, 23.643], [2.744, 9.525, 23.645], [10.396, 7.777, 21.634], [9.147, 7.774, 23.22], [9.005, 4.692, 17.712], [6.56, 9.521, 22.12], [10.266, 2.584, 17.032], [9.148, 0.771, 23.222], [1.046, 5.945, 19.902], [7.673, 4.268, 21.831], [8.878, 7.751, 17.935], [9.032, 9.479, 19.855], [3.894, 0.773, 23.22], [5.146, 0.772, 21.636], [7.675, 0.769, 21.834], [2.03, 2.514, 17.794], [5.147, 7.771, 21.634], [3.894, 7.774, 23.217], [3.897, 4.274, 23.222], [10.094, 0.864, 19.535], [3.871, 9.384, 19.137], [7.012, 6.041, 16.111], [1.311, 6.026, 22.114], [7.715, 9.412, 18.325], [6.323, 6.031, 19.994], [6.56, 6.02, 22.119], [7.674, 7.773, 21.832], [5.146, 4.272, 21.637], [10.398, 0.773, 21.635], [1.089, 9.404, 19.946], [10.443, 6.026, 23.588], [2.408, 5.92, 18.114], [6.346, 9.539, 20.022], [5.797, 2.548, 19.908], [2.424, 7.777, 21.826], [2.426, 0.776, 21.829], [3.814, 6.32, 19.461], [6.56, 2.519, 22.12], [5.537, 1.75, 16.427], [1.308, 9.526, 22.115], [9.674, 7.57, 14.83], [5.086, 0.702, 19.448], [10.438, 9.526, 23.59], [1.311, 2.525, 22.117], [2.749, 2.525, 23.646], [9.974, 4.682, 15.182], [3.214, 4.02, 18.624], [8.971, 6.003, 19.808], [9.566, 1.899, 14.358], [5.185, 9.521, 23.588], [9.148, 4.27, 23.218], [5.191, 2.521, 23.594], [5.193, 6.025, 23.594], [7.996, 9.522, 23.653], [2.425, 4.275, 21.831], [7.522, 4.755, 13.904], [10.022, 4.214, 19.596], [10.397, 4.271, 21.632], [2.19, 9.529, 18.072], [8.036, 10.366, 12.881], [8.989, 0.405, 17.859], [1.875, 7.252, 14.578], [1.328, 7.702, 17.953], [9.391, 9.374, 14.173], [8.949, 1.296, 16.092], [1.016, 4.535, 17.469], [1.068, 2.64, 19.811], [9.069, 3.634, 13.579], [7.944, 6.623, 14.372], [6.319, 9.821, 13.924], [5.198, 5.174, 15.767], [5.944, 6.444, 11.749], [7.96, 10.046, 15.498], [6.233, 0.38, 17.872], [10.334, 10.032, 12.496], [8.452, 2.361, 12.113], [3.56, 6.148, 16.484], [7.325, 2.426, 16.233], [4.496, 3.353, 15.938], [3.366, 2.823, 13.925]]}, "run_times": ["melt and quench of 2 cells with the learned potential PET-MAD, 64 runs (165 atoms): 2,116 to 9,102 s each on 4 vCPUs (AMD EPYC, Intel Xeon).", "r²SCAN relaxation, 128 runs (165 atoms): 138 to 1,027 s each on 16 vCPUs (AMD EPYC, Intel Xeon).", "HSE06 single point, 4 runs (165 atoms): 750 to 912 s each on 16 vCPUs (Intel Xeon)."]}